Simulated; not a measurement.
{"formula": "TbFeC2", "space_group": "Amm2", "property": "altermagnetism and spin splitting", "method": {"name": "r²SCAN", "program": "our DFT code", "known_error": "Its classing of a given order agreed with a second analysis for all 137 antiferromagnets in our tests, so it is as sure as the calculated order and structure."}, "notes": ["In the calculated order, spins are opposed in half of the Fe–Fe pairs at 3.71 Å and in all at 3.76 Å. The real crystal's pattern can be another.", "The class leaves out the moments of the 4f electrons that are held in the core, and so holds only while those have no order of their own.", "The remaining notes are on the crystal's structure and ground state.", "Tb is calculated as trivalent, with its 4f electrons held in the core, so their moment and levels are left out. Its PAW file is pslibrary's, regenerated with an added f projector that was set by agreement with VASP.", "r²SCAN puts the magnetic metals Cr, Fe and Co too low in energy beside many of their compounds, so one that has been made can seem unstable, most of all where that element is among its competing phases.", "r²SCAN can give a metal moments that are too large, or that the real one lacks, and can choose the wrong order."], "caution": "The crystal's structure or ground state is in some doubt; see the notes after the results.", "values": {"is_altermagnet_without_4f_moments": false, "largest_spin_moment_within_a_sphere_without_4f_moments_μB": 1.81}, "structure": {"cell": {"a": 3.759, "b": 4.521, "c": 5.895}, "sites": [["Tb", "2a", 0, 0, 0], ["Fe", "2b", 0.5, 0, 0.4066], ["C", "4e", 0.5, 0.1561, 0.7166]], "relaxed_in": "r²SCAN", "starting_structure": "a calculated one from the Materials Project"}, "ground_state": {"method": "r²SCAN", "program": "our DFT code", "energy_above_hull_meV_per_atom": 15, "magnetic_order_without_4f_moments": "antiferromagnetic"}, "notes_on_the_results": {"notes": ["It isn't an altermagnet, since a translation takes one spin's atoms to the other's, which makes the two spins' bands the same at every k-point. None of the orders that were searched is one.", "The remaining notes are on the crystal's structure and ground state.", "In its magnetic order, a distortion shifts atoms by up to 0.03 Å, which is averaged out in the structure that is given."]}}